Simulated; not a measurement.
{"formula": "Pb3V2O8", "space_group": "C2", "property": "electronic permittivity and Born charges", "method": {"name": "HSE06 perturbation theory, with the ions held, on the structure from r²SCAN", "program": "dft", "known_error": "In our tests of HSE06 on 19 crystals without moments, the electronic permittivity was typically 2% from the measured one, and at worst 35% too low."}, "notes": ["The indices and the reflectance, at normal incidence, hold well below the gap and above the vibrations, and the polarisability is by Clausius and Mossotti's relation. A single permittivity is a mean over directions, and the single index and the reflectance follow from the mean electronic permittivity. The principal indices are listed lowest first, and the birefringence is their spread.", "Tensors have x along a and y in the plane of a and b, and a Born tensor is that of the atom at its site's listed position, with a row for each direction of the field. An element's sites are numbered in the structure's order.", "The structure's stability wasn't tested in HSE06.", "The values leave out spin–orbit coupling.", "The remaining notes are on the crystal's structure and ground state.", "In our tests on thirteen oxides of pentavalent V, the gap in r²SCAN was from 13% narrower than the measured one to 30% wider, and more often wider.", "With spin–orbit coupling a gap in r²SCAN is usually too narrow, so it needn't be nearer the real one than the gap without."], "caution": "Some of these results are doubtful; see the notes after them.", "values": {"electronic_permittivity": 4.74, "refractive_index": 2.18, "principal_refractive_indices": [2.114, 2.142, 2.271], "birefringence": 0.158, "reflectance_below_the_gap": 0.137, "electronic_polarisability_Å3_per_formula_unit": 26.3, "electronic_permittivity_tensor": [[5.11, 0, 0.16], [0, 4.47, 0], [0.16, 0, 4.63]], "born_charges_e": [{"site": "Pb1", "mean": 3.53, "tensor": [[3.68, 0, -0.22], [0, 3.99, 0], [0.22, 0, 2.92]]}, {"site": "Pb2", "mean": 3.57, "tensor": [[3.48, 0.62, -0.06], [0.38, 3.08, 0.03], [-0.25, -0.39, 4.14]]}, {"site": "V", "mean": 3.95, "tensor": [[4.65, 0.52, 0.33], [0.35, 3.49, -0.45], [0.23, -0.31, 3.7]]}, {"site": "O1", "mean": -2.28, "tensor": [[-2.59, 1.28, -0.81], [0.84, -2.82, 0.32], [-0.58, 0.42, -1.43]]}, {"site": "O2", "mean": -2.29, "tensor": [[-2.29, -1.33, -0.29], [-0.91, -3.02, 0.46], [-0.41, -0.01, -1.55]]}, {"site": "O3", "mean": -2.49, "tensor": [[-3.5, -0.85, 1.47], [-0.71, -1.82, 0.51], [1.24, 0.23, -2.16]]}, {"site": "O4", "mean": -2.22, "tensor": [[-1.6, 0.1, -0.53], [0.12, -0.91, 0.79], [-0.34, 0.49, -4.16]]}]}, "structure": {"cell": {"a": 9.405, "b": 6.298, "c": 7.483, "beta": 116.19}, "sites": [["Pb", "2a", 0, 0, 0], ["Pb", "4c", 0.2244, 0.946, 0.6187], ["V", "4c", 0.0937, 0.5054, 0.7982], ["O", "4c", 0.026, 0.2868, 0.2933], ["O", "4c", 0.0381, 0.7097, 0.2335], ["O", "4c", 0.2045, 0.5603, 0.6733], ["O", "4c", 0.2249, 0.4579, 0.0392]], "relaxed_in": "r²SCAN", "starting_structure": "a calculated one from the Materials Project"}, "ground_state": {"method": "r²SCAN", "program": "dft", "energy_above_hull_meV_per_atom": 0, "magnetic_order": "none"}, "notes_on_the_results": {"notes": ["Those differ slightly, which adds to the error of any difference between the runs, and can by itself fail a check.", "The field's k-mesh was a little too coarse. So HSE06's response is corrected by two thirds of the change that r²SCAN shows from that mesh to a converged one, since HSE06's electronic permittivity changed by about that share in our tests. Uncorrected, the mean electronic permittivity is 4.68."]}, "run_times": {"this_property": ["HSE06 single point (13 atoms, 16 k-points): 14 s on 16 vCPUs (AMD EPYC).", "HSE06 DFPT permittivity and Born charges with their ground state (13 atoms, 16 k-points): 6.6 min on 16 vCPUs (AMD EPYC).", "r²SCAN DFPT permittivity and Born charges with their ground state (13 atoms, 16 k-points): 93 s on 4 vCPUs (AMD EPYC).", "r²SCAN DFPT permittivity and Born charges with their ground state (13 atoms, 48 k-points, further k-points of its own for the field's response): 16 s on 16 vCPUs (AMD EPYC).", "Together these used 2.0 vCPU-hours."]}}